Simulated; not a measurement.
{"material": "amorphous Y₂O₃", "defect": "holes trapped by the film itself, singly and as a closed-shell pair", "method": "These results are calculated by density functional theory, in the hybrid HSE06 unless a key names another functional. The film is modelled by 6 periodic cells, with no surface, which were chosen from 12 for a low energy and a wide gap. First the learned potential PET-MAD-S 1.6 quenched them from the melt at about 600 K/ps, with springs to keep hot anions from pairing. r²SCAN then aged each by keeping whichever of over 100 local disturbances lowered it, and r²SCAN+rVV10 relaxed it to zero stress. Plain r²SCAN then relaxed its atoms once more. Each site is one cell, with the deepest trap that was found in it at each charge. A pair can lie elsewhere than a single carrier, or switch several bonds, so U needn't be one trap's. Our plane-wave PAW DFT code relaxed each charge at fixed volume and spin, first in r²SCAN (500 eV) from distorted starts and from the neighbouring charges' structures, and then in HSE06 (450 eV) from the best of those, at the k-point (¼, ¼, ¼), with Γ too for the band edges. Spin–orbit coupling and zero-point motion are left out. Charged cells have Kumagai and Oba's correction, and vertical levels that of Gake et al., both in our own code, with the film's dielectric constants from perturbation theory in r²SCAN, at Γ in one to three of its cells.", "known_error": "In our tests, mostly on vacancies, H and main-group guests in oxides and nitrides, a site's thermodynamic level in HSE06 moved by 0.05 eV in VASP at the same structures (root mean square), by 0.2 in a cell four times as large, and by 0.2 with 60% more starts, which moved a mean of six sites by 0.1. Most hardly moved, and a few by 1 eV or more. Those starts moved HSE06's vertical levels by 0.4 eV, and formation energies in both HSE06 and r²SCAN by 0.2, apart from two sites in Si₃N₄. Where we compared them, HSE06's gaps of such cells lay from about 1.5 eV under measured ones (SiO₂ and AlN) to about 1 over (Nb₂O₅), so whether a level near an edge is in a real film's gap isn't settled.", "check_against_measurements": "In HSE06, eleven vertical levels in amorphous oxides were 0.9 eV from measured absorption, photoemission and detrapping energies (root mean square), which misses our bar of 0.6, though an absorption also has the attraction that these leave out. The error in a change was 1.2 eV, against 2.1 for predicting none. HSE06's thermodynamic levels in two silicate glasses failed against redox potentials in melts: under 80% of pairs were in order, and changes were worse than predicting none. A melt compensates each charge and these cells don't, and the errors follow the defect's charge, by about 1 eV for each unit.", "definitions": "A level is the Fermi level at which two relaxed charges are equal in energy, whatever barrier lies between them. A vertical level keeps the atoms of its first charge, and has no attraction between electron and hole. Each method's edges are its own highest filled and lowest empty levels of the same cell with nothing added. They can be tail states, and they and the film's own traps can lie on the miscoordinated atoms that a fast quench leaves. U is the level at which a charge gains an electron less that at which it loses one. A carrier counts as spread if under about half of it lies in a sphere of 15 atoms' volume. So small a cell can't hold a shallow, hydrogen-like state. A state with no unpaired electron is spin-restricted. Each method has its own state of each charge, which is the lowest that it found, except that one with a spread carrier has to be 0.7 eV lower to count. Charges that weren't tried can be lower, as the film itself can trap further carriers. A bond is any contact within 0.45 Å of the covalent radii's sum that no third atom bridges at over 80°.", "charges_tried": ["+2", "+1", "0"], "sites": 6, "levels": [{"charges": "+2/+1", "above_valence_edge_in_hse06_ev": {"mean": 1.52, "standard_deviation": 0.33, "sites": 6}, "below_conduction_edge_in_hse06_ev": {"mean": 3.67, "standard_deviation": 0.26, "sites": 6}, "above_valence_edge_by_site_in_hse06_ev": [1.78, 1.41, 1.71, 1.53, 0.92, 1.8], "above_valence_edge_in_r2scan_ev": {"mean": 0.49, "standard_deviation": 0.33, "sites": 6}}, {"charges": "+1/0", "above_valence_edge_in_hse06_ev": {"mean": 0.88, "standard_deviation": 0.12, "sites": 6}, "below_conduction_edge_in_hse06_ev": {"mean": 4.32, "standard_deviation": 0.12, "sites": 6}, "above_valence_edge_by_site_in_hse06_ev": [0.99, 0.77, 0.95, 0.88, 0.69, 0.99], "above_valence_edge_in_r2scan_ev": {"mean": 0.22, "standard_deviation": 0.14, "sites": 6}}, {"charges": "+2/0", "above_valence_edge_in_hse06_ev": {"mean": 1.2, "standard_deviation": 0.23, "sites": 6}, "below_conduction_edge_in_hse06_ev": {"mean": 4.0, "standard_deviation": 0.17, "sites": 6}, "above_valence_edge_by_site_in_hse06_ev": [1.38, 1.09, 1.33, 1.2, 0.81, 1.4], "above_valence_edge_in_r2scan_ev": {"mean": 0.36, "standard_deviation": 0.23, "sites": 6}}], "vertical_levels": [{"from_charge": "+1", "to_charge": "0", "above_valence_edge_in_hse06_ev": {"mean": 2.74, "standard_deviation": 0.39, "sites": 6}, "below_conduction_edge_in_hse06_ev": {"mean": 2.46, "standard_deviation": 0.29, "sites": 6}, "above_valence_edge_by_site_in_hse06_ev": [3.08, 2.47, 3.12, 2.83, 2.11, 2.81]}], "u_by_charge_in_hse06_ev": {"+1": {"mean": -0.65, "standard_deviation": 0.22, "sites": 6}}, "states_in_hse06": [{"charge": "+2", "sites_by_where_its_carriers_lie": {"bound": 6}, "sites_where_it_is_the_lowest_of_the_charges_tried_somewhere_in_the_gap": 6, "sites_by_unpaired_electrons": {"0": 6}, "sites_with_a_new_bond_between_anions": {"O–O": 6}}, {"charge": "+1", "sites_by_where_its_carriers_lie": {"bound": 6}, "sites_where_it_is_the_lowest_of_the_charges_tried_somewhere_in_the_gap": 0, "sites_by_unpaired_electrons": {"1": 6}, "sites_by_element_with_most_spin": {"O": 6}}, {"charge": "0", "sites_where_it_is_the_lowest_of_the_charges_tried_somewhere_in_the_gap": 6, "sites_by_unpaired_electrons": {"0": 6}}], "film": {"cells": 6, "atoms_in_a_cell": {"O": 63, "Y": 42}, "atoms_of_all_its_cells_by_number_of_bonds_in_r2scan": {"O": {"3": 35, "4": 296, "5": 45, "6": 2}, "Y": {"5": 39, "6": 160, "7": 53}}, "density_in_r2scan_rvv10_g_per_cm3": 5.09, "static_dielectric_constant_in_r2scan": 17.94, "electronic_dielectric_constant_in_r2scan": 3.91, "gap_in_hse06_ev": 5.2, "gap_in_r2scan_ev": 4.19}, "run_times": ["a batch of r²SCAN relaxations in our DFT code, 77 runs (105 atoms): 15 to 524 s each on 16 vCPUs (AMD EPYC).", "a batch of r²SCAN single points in our DFT code, 6 runs (105 atoms): 10 to 14 s each on 16 vCPUs (AMD EPYC).", "a batch of HSE06 relaxations in our DFT code, 37 runs (105 atoms): 79 to 5,680 s each on 16 vCPUs (AMD EPYC, Intel Xeon).", "a batch of HSE06 single points in our DFT code, 12 runs (105 atoms): 34 to 425 s each on 16 vCPUs (AMD EPYC)."]}